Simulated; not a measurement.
{"formula": "AgBiCr2O8", "space_group": "I-4", "property": "point defect", "of": {"defect": "Bi vacancy"}, "method": {"name": "r²SCAN supercell at one k-point, searched from several starting structures in PBEsol, corrected for its size, and set against HSE06's band edges", "program": "VASP 6.6.1, with our DFT code for the band edges and the permittivity, and pydefect 0.10.1 for the correction"}, "notes": ["Charges from +1 to −3 were calculated, in a supercell of 60 atoms whose images lie 9.9 Å apart. There, at one mean-value k-point, away from Γ, VASP relaxed 29 defect structures with PBEsol, and then, with r²SCAN, the best at each charge that the defect held. A relaxation stops, often at its first step in the second functional, once it is predicted to gain under 4 meV more in the first or 8 meV in the second, and that gain is counted. One that runs out of steps may have up to 50 meV left. The size correction (after Kumagai and Oba) uses a static permittivity taken as 139 to over 200 by axis. In our DFT code's perturbation theory with r²SCAN a polar vibration is imaginary, at 24i cm⁻¹, so the crystal has no static permittivity of its own, and that vibration is taken as real and very soft.", "Only the nearest neighbours are listed, so longer bonds may be left out. In such a compound of Bi and Cr, HSE06's gap may be too wide as well as too narrow, and the levels' depths err with it. The edges' error also passes into the formation energies of charged states, and of those with a shallow or localised carrier.", "The remaining notes are on the crystal's structure and ground state.", "The gap in r²SCAN is typically 20 to 30% too narrow, by our tests.", "With spin–orbit coupling a gap in r²SCAN is usually too narrow, so it needn't be nearer the real one than the gap without."], "caution": "Some of these results are doubtful; see the notes after them.", "structure": {"cell": {"a": 5.069, "c": 11.626}, "sites": [["Ag", "2a", 0, 0, 0], ["Bi", "2c", 0, 0.5, 0.25], ["Cr", "2b", 0, 0, 0.5], ["Cr", "2d", 0, 0.5, 0.75], ["O", "8g", 0.1232, 0.2398, 0.4201], ["O", "8g", 0.1295, 0.7435, 0.8259]], "relaxed_in": "r²SCAN", "starting_structure": "a measured one from the Crystallography Open Database"}, "values": {"host_band_gap_eV": 2.54, "stable_charges": [1, -3], "further_charges_may_be_stable": true, "transition_levels": [{"charges": "+1/-3", "above_valence_band_eV": 0.65, "below_conduction_band_eV": 1.89}], "formation_energy_with_fermi_level_at_valence_band_top_eV": {"+1": 3.58, "-1": 5.02, "-3": 6.17}, "formation_energy_with_fermi_level_in_mid_gap_eV": 2.36, "growth_for_these_energies": {"chemical_potentials_from_elements_at_0_K_eV": {"Bi": -2.68}, "in_equilibrium_with": ["solid Ag₂CrO₄ from the Materials Project", "solid Bi₆Cr₂O₁₅ from the Materials Project", "solid CrO₂ from the Materials Project"]}}, "ground_state": {"method": "r²SCAN", "program": "our DFT code", "energy_above_hull_meV_per_atom": 0, "magnetic_order": "none"}, "notes_on_the_results": {"notes": ["By its imaginary polar vibration the perfect crystal would distort at 0 K, and these numbers are for the undistorted form.", "Aligned by the mean electrostatic potential, HSE06's valence-band top lies 0.71 eV below r²SCAN's, and its conduction-band bottom 0.32 eV above r²SCAN's, whose gap is 1.52 eV with the supercell's settings. These values leave out spin–orbit coupling, which narrows the ground state's gap by 0.21 eV. Unless it is said below, a deep level stays put while those edges move, so its depth changes by that edge's shift.", "The level (+1/−3) is where those two charges cross, but the charge 0 may be stable between them, since its hole might trap itself in so polar a crystal, and no distortion that would trap it was calculated. The charge of +1 may not be stable at all, since the state at a charge of 0 may lie lower.", "At a charge of −3, its 8 nearest O (at first 2.45 Å away) move about 0.15 Å outwards. At a charge of +1, one O atom nearby moves 1.0 Å, and then has 1 O at 1.43 Å, while 2 other O atoms move 0.5 to 1.0 Å, and 4 atoms have between them formed 2 O–O bonds of 1.43 Å.", "At a charge of −1 it or the atoms near it can rearrange, but the best such structure that was found misses being stable by 0.14 eV where it comes nearest: one O atom nearby moves 1.0 Å, and then has 1 O at 1.44 Å.", "By these energies the crystal can't form from O₂ at 1000 K and 1 bar (−1.10 eV for O), so the growth that needs the least of that gas is taken, whether or not it is the best.", "The following capture's numbers are only for information, and aren't settled, since one of its two states is never stable. At a charge of −2 the defect can capture an electron from the conduction-band bottom, which frees 2.01 eV. The atoms then move, by 3.0 amu^½ Å in mass-weighted distance, and give 0.60 eV to phonons, so the emission peaks at 1.41 eV. Of that relaxation, 0.31 eV is the correction for the cell's size, mostly for the ions' polarisation beyond it. The motion and its forces are only those within the cell. By the forces that set off that motion, the phonons' mean energy is 55 meV, and so the Huang–Rhys factor is 11. That makes the band 0.43 eV wide at half its height in the cold, and 0.48 eV at 300 K. The two states' parabolas cross 0.83 eV up, which is the classical barrier to capture without light. Any error in HSE06's gap passes into these energies. This capture is at the level (−2/−3), 0.54 eV above the valence-band top and 2.01 eV below the conduction-band bottom. That isn't among the levels above, since the state at a charge of −2 misses being stable by 0.11 eV where it comes nearest. In that state the hole traps itself. 58% of its orbital is on one Ag, with 13% in all on two O nearby. The Ag's 8 bonds to O, of 2.48 Å, change by between −0.23 and +0.18 Å. The Ag moves 0.18 Å relative to those neighbours.", "At a charge of +1 at least one starting structure didn't settle, or rearranged the whole cell, and is left out. At a charge of −1 or above, the vacancy's holes can bond the anions around it in many ways. So further starting structures brought those anions together, or moved one towards the empty site. The most promising new structures, if any, were also relaxed in r²SCAN, and count where it finds them clearly lower. A still lower one isn't ruled out.", "These further numbers aren't settled. By r²SCAN's own states, at +1, 0, −1 and −3, without the trapped one, (0/−1) lies 0.87 eV inside the valence band, and (+1/−3) lies 0.65 eV above the valence-band top. A carrier in a wide orbital is counted from its band edge there, and moves with it from r²SCAN to HSE06. The energy of so spread an electron depends on the cell. At its one k-point, the perfect crystal's lowest empty level lies 0.13 eV above the conduction-band bottom.", "With the Fermi level at the valence-band top, the formation energy is 5.64 eV at a charge of −2. By these runs that charge is never stable.", "With the Fermi level less than 0.48 eV below the conduction-band bottom its energy is below zero, so it would form until it had pushed the Fermi level back."], "on_the_method": {"known_error": "This sort of defect wasn't checked systematically, but donors' levels deeper than 0.1 eV were 0.4 eV from measured ones on average, and anion vacancies' 0.6 eV; formation energies were 0.5 eV off for Schottky and Frenkel pairs, nearly all in halides, and a like calculation of neutral oxygen vacancies was 0.8 eV off."}}, "run_times": {"this_property": ["Our DFT code, r²SCAN single point (12 atoms, 75 k-points): 8 s on 4 vCPUs (Intel Xeon).", "Our DFT code, HSE06 single point with band energies (12 atoms, 75 k-points, bands at 5 k-points): 2.1 min on 16 vCPUs (Intel Xeon).", "Our DFT code, r²SCAN single point with band energies (12 atoms, 128 k-points, bands at 4 k-points): 11 s on 4 vCPUs (Intel Xeon).", "Our DFT code, r²SCAN DFPT Γ-point phonons, permittivity and Born charges with their ground state (12 atoms, 128 k-points, further k-points of its own for the field's response): 30 s on 16 vCPUs (AMD EPYC).", "Our DFT code, r²SCAN DFPT Γ-point phonons with their ground state (12 atoms, 432 k-points): 62 s on 16 vCPUs (AMD EPYC).", "pydefect, finite-size charge corrections, 34 runs: 1 to 5 s each on 4 vCPUs, summing to 82 s.", "Its runs, timed or not, include those on the perfect crystal, and any on an element, but not those behind its hull of competing phases."]}}